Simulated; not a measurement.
{"formula": "SrTaO2N", "space_group": "Ama2", "property": "band gap", "method": {"name": "HSE06, without phonons or spin–orbit coupling, but for the values that name the coupling", "program": "dft", "known_error": "In our tests on 25 oxides of early transition metals to which it gave 2 to 4 eV, HSE06 missed the measured gap, mostly an edge of absorption, by 0.4 eV on average, and was usually too wide."}, "notes": ["HSE06's band edges were sought on its k-mesh, at points where the ground state's bands lie at or near their edges, and where its own levels pointed to a narrower gap. So a place that symmetry doesn't fix is usually taken from those bands, and is only rough.", "The change that spin–orbit coupling makes to the gap is from HSE06 made self-consistent with it.", "Coordinates of k are in the reciprocal axes of the conventional cell."], "structure": {"cell": {"a": 8.034, "b": 8.161, "c": 7.971}, "sites": [["Sr", "4b", 0.25, 0.003, 0], ["Sr", "4b", 0.25, 0.0018, 0.4897], ["Ta", "8c", 0.008, 0.2586, 0.2425], ["O", "4a", 0, 0, 0.2274], ["O", "4b", 0.25, 0.2583, 0.6982], ["O", "8c", 0.0374, 0.2577, 0.9869], ["N", "4a", 0, 0, 0.7431], ["N", "4b", 0.25, 0.2444, 0.2718]], "relaxed_in": "r²SCAN", "starting_structure": "a calculated one from the Alexandria database"}, "values": {"band_gap_eV": 2.13, "gap_type": "indirect", "valence_top_at": "zone-boundary point k = (0, 1, 0)", "conduction_bottom_at": "near k = (0.17, 0, 0)", "least_direct_gap_eV": 2.2, "least_direct_gap_at": "Γ", "band_gap_with_spin_orbit_eV": 2.04, "least_direct_gap_with_spin_orbit_eV": 2.09}, "measured": ["Measured on SrTaO2N (alloy, I4/mcm): band gap 2.11 eV.", "Measured on SrTaO2N (perovskite, I4/mcm): band gap 2.2 eV.", "Measured on SrTaO2N (I4/mcm): band gap 2.1 eV.", "Measured on SrTaO2N (I4/mcm): optical gap 2.1 eV (powder, diffuse reflectance onset)."], "ground_state": {"method": "r²SCAN", "program": "dft", "energy_above_hull_meV_per_atom": 0, "band_gap_eV": 1.47, "band_gap_with_spin_orbit_eV": 1.37, "magnetic_order": "none"}, "run_times": {"this_property": ["HSE06 single point with band energies, 2 runs (20 atoms, bands at 1 k-point): 18 s (16 k-points) and 29 s (64 k-points) on 16 vCPUs (Intel Xeon).", "HSE06+SOC single point with band energies (20 atoms, 16 k-points, bands at 1 k-point): 77 s on 16 vCPUs (Intel Xeon).", "Together these used 33 vCPU-minutes."]}}